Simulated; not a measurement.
{"material": "Hf0.5Zr0.5O2 with Si on 6.25% of the cation sites, as a (001) film at +1% biaxial strain", "series": ["Hf0.5Zr0.5O2 with 2 Si on cation sites, in a cell of 32 formula units, as a (001) film: the strain changes", "Fluorite oxides with 2 Si on cation sites, in a cell of 32 formula units, as a (001) film at +1% strain: the host changes", "Hf0.5Zr0.5O2 with 2 X on cation sites, in a cell of 32 formula units, as a (001) film at +1% strain: the element X changes"], "method": "Plane-wave PAW DFT in our DFT code, with static nuclei, in a neutral periodic cell of 32 formula units, Hf15Zr15Si2O64. Structures were searched with the learned potential PET-MAD, which also proposed the steps, and relaxed on r²SCAN+rVV10's forces at the k-point (¼, ¼, ¼). Values in r²SCAN, PBEsol and LDA are each relaxed again in that functional, on its own lattice, and HSE06's are single points on the r²SCAN+rVV10 structures. Energies, gaps and charges are taken on four k-points that include Γ, after a search for lower electronic states, which also tries spin in the main method, and in the others if the gap is narrow. A gap is between the last filled and the first empty level there, a defect's included. The smooth cutoff is centred at 570 eV, or 510 eV in HSE06. The film is a bulk cell with no surfaces, whose plane is held at this strain from the same composition's stress-free polar phase (positive is tensile). It can stretch and shear out of that plane. The polar phase's long axis is a, its polar and spacer layers alternate along b, and its polar axis is c. Space groups are those of the pure oxides. Each phase was tested for a plateau by relaxing its atoms further, towards 0.001 eV/Å, and then its cell if they moved, and any fall of over 0.5 meV per formula unit was kept. The cations are in one fixed quasi-random arrangement. VASP 6.6.1 repeated the r²SCAN+rVV10 points at (¼, ¼, ¼) and 600 eV. Coordinations are Hoppe's effective ones, with their weighted bond lengths. The search for the tetragonal phase leans against forms in which Hf and Zr lose their eighth bond, and of two searches for a sevenfold phase, one that keeps it whole is preferred to one that half collapses. Each rival phase is clamped to the same plane, in the lowest of the orientations that fit it best. The polar phase has the film's named orientation, and is listed again in its own lowest one, which is the fair match for its rivals. Lattices are in the first one's axes. The orientations that are tried follow the pure phase's shape and symmetry, so with dopants or vacancies an untried one can lie lower. The other methods keep the main one's orientations, which needn't be their lowest, as the functionals differ in how far they favour a denser one. A phase that wasn't found may last in an orientation that fits less well. Two cells' levels are lined up by the mean electrostatic potential at their O atoms. There is no vibrational, surface or interface energy.", "known_errors": ["The checks against measurements give mean differences, for r²SCAN+rVV10 unless another method is named. Our marks were set beforehand. A value's is in brackets, and changes between compositions or stresses have to be within 50% of their size, with 80% going the right way.", "The polar phase's lattice constants, against measured ones of HfO2 with Ce, Y or Zr and of ZrO2: 0.6% off on 16 values (mark 1%). This met our marks.", "The HSE06 gap, against a film of Hf0.5Zr0.5O2: 6% too high on 1 value (mark 10%). This met our marks.", "The tetragonal phase's energy over the monoclinic's at 0 K, against the heats of that change in hot HfO2 and ZrO2: 28% too high on 2 values (mark 30%); the change is 98% off. This missed our marks.", "Whether the dopants with which one lab found a high remanent polarisation (Y, La, Sr, Ba, Nd, Sm and Er) favour polar over monoclinic HfO2, at 6.25%, more than those with a low one (Al, Ga, In, Mg, Co and Ni): 42 of 42 pairs go the right way. This met our marks. The order within either group wasn't tested.", "Which way HfO2's phases move with more Y, Sr, Ba, Mg or Ce, against experiment: 5 of 6 go the right way. This met our marks. The wrong one is Mg's.", "Other dopants weren't checked, nor the effects of vacancies or strain.", "VASP's r²SCAN+rVV10 differs by 6% on 23 energies (of 36 meV per formula unit on average).", "In undoped crystals, on 33 energies (of 47 meV per formula unit on average), the differences from the RPA are 6% for r²SCAN+rVV10, 33% for r²SCAN, 13% for PBEsol, 35% for LDA and 50% for HSE06.", "A doped cell's stress-free phases are searched twice, the second time harder. So a lower form may remain.", "Another quasi-random arrangement of the dopants changed 84 energies between phases by 24% on average, and 28 meV per formula unit at most."], "doubts": ["Some of these results are doubtful; see the notes after them."], "energy_over_the_monoclinic_phase_meV_per_formula_unit": {"antipolar orthorhombic (Pbca)": {"r²SCAN+rVV10": 76.3, "r²SCAN": 102.9, "PBEsol": 88.4, "LDA": 69.7, "HSE06": 111.9, "r²SCAN+rVV10 in VASP": 77.0, "methods_agree_on_the_sign": "yes"}, "tetragonal (P4₂/nmc)": {"r²SCAN+rVV10": 13.0, "r²SCAN": 29.5, "PBEsol": 31.4, "LDA": 17.1, "HSE06": 37.2, "r²SCAN+rVV10 in VASP": 15.9, "methods_agree_on_the_sign": "yes"}, "best-oriented polar": {"r²SCAN+rVV10": 38.2, "r²SCAN": 50.6, "PBEsol": 52.3, "LDA": 43.6, "HSE06": 58.5, "r²SCAN+rVV10 in VASP": 40.4, "methods_agree_on_the_sign": "yes"}}, "lowest_of_these": {"r²SCAN+rVV10": "monoclinic", "r²SCAN": "monoclinic", "PBEsol": "monoclinic", "LDA": "monoclinic", "HSE06": "monoclinic", "r²SCAN+rVV10 in VASP": "monoclinic"}, "phases": {"polar orthorhombic (Pca2₁)": {"search": "PET-MAD relaxed 1 start, of which 0 kept this phase, and r²SCAN+rVV10 refined 1.", "not_found": "In r²SCAN+rVV10 it distorted past our own limits for counting it as that phase, or changed its variant. It ended 0.27 Å rms from the pure polar phase, with 3 atoms over 0.7 Å from its sites, and 30% of the way to the Pbcn phase. That end lies at +38.5 meV per formula unit from the monoclinic phase."}, "monoclinic (P2₁/c)": {"search": "PET-MAD relaxed 18 starts, of which 18 kept this phase, and r²SCAN+rVV10 refined 3.", "r²SCAN+rVV10": {"a_b_c_A": [5.347, 5.073, 5.14], "angles_deg": [90.2, 99.5, 90.0], "volume_per_cation_site_A3": 34.37, "by_element": {"Si": {"coordination": 4.4, "bond_A": 1.72, "bader_charge_e": 3.29}, "Hf": {"coordination": 6.5, "bond_A": 2.114, "bader_charge_e": 2.72}, "Zr": {"coordination": 6.5, "bond_A": 2.126, "bader_charge_e": 2.68}, "O": {"coordination": 3.1, "bond_A": 2.074, "bader_charge_e": -1.37}}, "mean_stress_in_the_plane_GPa": -1.4}, "r²SCAN": {"a_b_c_A": [5.373, 5.085, 5.152], "angles_deg": [90.2, 99.6, 90.0]}, "PBEsol": {"a_b_c_A": [5.336, 5.068, 5.137], "angles_deg": [90.2, 99.8, 90.0]}, "LDA": {"a_b_c_A": [5.279, 5.029, 5.098], "angles_deg": [90.1, 99.8, 90.0]}, "gap_eV": {"r²SCAN+rVV10": 4.52, "r²SCAN": 4.53, "PBEsol": 3.89, "LDA": 3.83, "HSE06": 5.65}}, "antipolar orthorhombic (Pbca)": {"search": "PET-MAD relaxed 26 starts, of which 26 kept this phase, and r²SCAN+rVV10 refined 4.", "r²SCAN+rVV10": {"a_b_c_A": [5.347, 5.073, 4.942], "angles_deg": [89.9, 89.5, 90.0], "volume_per_cation_site_A3": 33.51, "by_element": {"Si": {"coordination": 4.3, "bond_A": 1.723, "bader_charge_e": 3.26}, "Hf": {"coordination": 6.7, "bond_A": 2.142, "bader_charge_e": 2.73}, "Zr": {"coordination": 6.7, "bond_A": 2.152, "bader_charge_e": 2.69}, "O": {"coordination": 3.1, "bond_A": 2.093, "bader_charge_e": -1.37}}, "mean_stress_in_the_plane_GPa": 5.3}, "r²SCAN": {"a_b_c_A": [5.373, 5.085, 4.953], "angles_deg": [89.9, 89.4, 90.0]}, "PBEsol": {"a_b_c_A": [5.336, 5.068, 4.936], "angles_deg": [89.9, 89.5, 90.0]}, "LDA": {"a_b_c_A": [5.279, 5.029, 4.898], "angles_deg": [89.9, 89.6, 90.0]}, "gap_eV": {"r²SCAN+rVV10": 4.13, "r²SCAN": 4.13, "PBEsol": 3.6, "LDA": 3.59, "HSE06": 5.25}}, "tetragonal (P4₂/nmc)": {"search": "PET-MAD relaxed 17 starts, of which 16 kept this phase, and r²SCAN+rVV10 refined 2.", "r²SCAN+rVV10": {"a_b_c_A": [5.347, 5.073, 5.016], "angles_deg": [89.9, 85.8, 90.0], "volume_per_cation_site_A3": 33.92, "by_element": {"Si": {"coordination": 4.0, "bond_A": 1.67, "bader_charge_e": 3.31}, "Hf": {"coordination": 6.1, "bond_A": 2.112, "bader_charge_e": 2.73}, "Zr": {"coordination": 6.4, "bond_A": 2.142, "bader_charge_e": 2.69}, "O": {"coordination": 2.9, "bond_A": 2.07, "bader_charge_e": -1.37}}, "mean_stress_in_the_plane_GPa": 3.8, "rms_shift_from_the_pure_phase_A": 0.29, "share_of_Hf_and_Zr_with_eight_bonds_of_those_that_vacancies_allow": 0.47}, "r²SCAN": {"a_b_c_A": [5.373, 5.085, 5.03], "angles_deg": [89.8, 85.5, 90.0]}, "PBEsol": {"a_b_c_A": [5.336, 5.068, 5.015], "angles_deg": [89.9, 85.2, 90.0]}, "LDA": {"a_b_c_A": [5.279, 5.029, 4.971], "angles_deg": [89.9, 85.5, 90.0]}, "gap_eV": {"r²SCAN+rVV10": 4.65, "r²SCAN": 4.64, "PBEsol": 4.1, "LDA": 4.11, "HSE06": 5.81}}, "best-oriented polar": {"search": "PET-MAD relaxed 18 starts, of which 17 kept this phase, and r²SCAN+rVV10 refined 2.", "r²SCAN+rVV10": {"a_b_c_A": [5.347, 5.073, 5.0], "angles_deg": [89.7, 90.3, 90.0], "volume_per_cation_site_A3": 33.9, "by_element": {"Si": {"coordination": 4.8, "bond_A": 1.736, "bader_charge_e": 3.31}, "Hf": {"coordination": 6.2, "bond_A": 2.115, "bader_charge_e": 2.73}, "Zr": {"coordination": 6.4, "bond_A": 2.134, "bader_charge_e": 2.69}, "O": {"coordination": 3.0, "bond_A": 2.079, "bader_charge_e": -1.37}}, "mean_stress_in_the_plane_GPa": 2.4}, "r²SCAN": {"a_b_c_A": [5.373, 5.085, 5.015], "angles_deg": [89.6, 90.4, 90.0]}, "PBEsol": {"a_b_c_A": [5.336, 5.068, 4.993], "angles_deg": [89.8, 90.3, 90.0]}, "LDA": {"a_b_c_A": [5.279, 5.029, 4.951], "angles_deg": [90.0, 90.3, 90.0]}, "gap_eV": {"r²SCAN+rVV10": 4.51, "r²SCAN": 4.55, "PBEsol": 3.97, "LDA": 3.95, "HSE06": 5.65}}, "non-polar orthorhombic (Pbcn)": {"not_found": "It wasn't found without stress, so it wasn't tried as a film."}}, "r²SCAN+rVV10_structure_of_the_polar_start's_end": {"cell_A": [[10.694, 0.0, 0.0], [0.0, 10.146, 0.0], [-0.324, 0.073, 10.026]], "fractional_positions": {"Si": "0.0513 0.9558 0.9734; 0.2185 0.4902 0.2625", "Hf": "0.0120 0.0162 0.5090; 0.9817 0.2422 0.7674; 0.0092 0.5081 0.4887; 0.9890 0.7766 0.2666; 0.2611 0.2422 0.5045; 0.2558 0.7310 0.4791; 0.4818 0.2531 0.2562; 0.4778 0.2524 0.7582; 0.5329 0.5131 0.9978; 0.5084 0.5059 0.4946; 0.4828 0.7597 0.2581; 0.7289 0.0032 0.7584; 0.7620 0.2432 0.0005; 0.7655 0.2391 0.5075; 0.7805 0.7477 0.0039", "Zr": "0.9815 0.2389 0.2437; 0.0253 0.5103 0.0093; 0.9827 0.7392 0.7408; 0.2323 0.0154 0.2457; 0.2410 0.9969 0.7515; 0.2667 0.2570 0.0152; 0.2259 0.5063 0.7408; 0.2817 0.7241 0.0014; 0.5051 0.0101 0.9987; 0.5118 0.0140 0.5024; 0.4800 0.7390 0.7391; 0.7324 0.0185 0.2436; 0.7391 0.4950 0.2655; 0.7345 0.5109 0.7463; 0.7564 0.7463 0.4951", "O": "0.1446 0.1632 0.1391; 0.1099 0.1424 0.3853; 0.1426 0.1397 0.6380; 0.0762 0.0960 0.8921; 0.0762 0.4137 0.1911; 0.1840 0.4107 0.4162; 0.0644 0.4008 0.6596; 0.1696 0.3884 0.9056; 0.1990 0.5911 0.1220; 0.1080 0.6313 0.3542; 0.1289 0.6429 0.6121; 0.1163 0.6378 0.8732; 0.0651 0.9218 0.1358; 0.1507 0.8863 0.3885; 0.0704 0.9023 0.6695; 0.1810 0.8864 0.9211; 0.3881 0.1193 0.1332; 0.3551 0.1067 0.3819; 0.3892 0.1107 0.6329; 0.3432 0.1195 0.8831; 0.3145 0.3695 0.1933; 0.4292 0.3354 0.4364; 0.3148 0.3453 0.6761; 0.4328 0.3478 0.9368; 0.4405 0.6487 0.1018; 0.3417 0.5942 0.3464; 0.3778 0.6068 0.6063; 0.3676 0.5994 0.8639; 0.3167 0.8530 0.1667; 0.4131 0.8433 0.4249; 0.3102 0.8404 0.6565; 0.4216 0.8551 0.9016; 0.6304 0.1521 0.1226; 0.6103 0.1467 0.3746; 0.6395 0.1391 0.6249; 0.5949 0.1349 0.8723; 0.5695 0.4092 0.1803; 0.6736 0.4053 0.4368; 0.5612 0.4113 0.6766; 0.6802 0.4054 0.9155; 0.6859 0.6174 0.1128; 0.6036 0.6393 0.3665; 0.6302 0.6415 0.6167; 0.6158 0.6503 0.8694; 0.5679 0.9098 0.1707; 0.6652 0.9052 0.4186; 0.5653 0.9044 0.6719; 0.6818 0.9099 0.9336; 0.8741 0.1171 0.1265; 0.8612 0.1112 0.3781; 0.8927 0.1129 0.6265; 0.8345 0.1359 0.8579; 0.8292 0.3606 0.1616; 0.9159 0.3534 0.4123; 0.8199 0.3462 0.6753; 0.9333 0.3483 0.9314; 0.9436 0.6565 0.1111; 0.8620 0.6232 0.3647; 0.8833 0.6062 0.6161; 0.8656 0.6156 0.8724; 0.8184 0.8507 0.1834; 0.9186 0.8546 0.4371; 0.8131 0.8411 0.6772; 0.9364 0.8665 0.9130"}}, "notes_on_the_results": {"doubts": ["The cell that is listed as tetragonal is so only on average. It has distorted with the cell's own period, and only 47% of the Hf and Zr that could have eight bonds keep them. An undistorted tetragonal phase would lie higher."]}, "run_times": ["one phase's search with PET-MAD, and its r²SCAN+rVV10 relaxations in our DFT code, 5 runs (96 atoms): 204 to 823 s each on 4 vCPUs (AMD EPYC).", "one phase's search with PET-MAD, and its r²SCAN+rVV10 relaxations in our DFT code, 5 runs (96 atoms): 282 to 672 s each on 8 vCPUs (AMD EPYC).", "tighter r²SCAN+rVV10 relaxations of the phases in our DFT code, 5 runs (96 atoms): 87 to 140 s each on 8 vCPUs (Intel Xeon).", "one phase's r²SCAN+rVV10 relaxations in our DFT code as a clamped film, with starts and steps from PET-MAD, 5 runs (96 atoms): 222 to 477 s each on 8 vCPUs (Intel Xeon).", "r²SCAN+rVV10 single points in our DFT code, with a search for lower electronic states and Bader charges (96 atoms): 1,316 s on 8 vCPUs (AMD EPYC 9755).", "the phases, bands and saddle relaxed again in r²SCAN, in our DFT code, with steps from PET-MAD (96 atoms): 507 s on 8 vCPUs (Intel Xeon).", "tighter r²SCAN relaxations of the phases in our DFT code (96 atoms): 867 s on 8 vCPUs (Intel Xeon).", "r²SCAN single points in our DFT code, with a search for lower electronic states (96 atoms): 509 s on 8 vCPUs (Intel Xeon).", "the phases, bands and saddle relaxed again in PBEsol, in our DFT code, with steps from PET-MAD (96 atoms): 293 s on 8 vCPUs (Intel Xeon).", "tighter PBEsol relaxations of the phases in our DFT code (96 atoms): 199 s on 8 vCPUs (Intel Xeon).", "PBEsol single points in our DFT code, with a search for lower electronic states (96 atoms): 238 s on 8 vCPUs (Intel Xeon).", "the phases, bands and saddle relaxed again in LDA, in our DFT code, with steps from PET-MAD (96 atoms): 309 s on 8 vCPUs (Intel Xeon).", "tighter LDA relaxations of the phases in our DFT code (96 atoms): 228 s on 8 vCPUs (Intel Xeon).", "LDA single points in our DFT code, with a search for lower electronic states (96 atoms): 133 s on 8 vCPUs (Intel Xeon).", "HSE06 single points in our DFT code, with a search for lower electronic states (96 atoms): 1,297 s on 16 vCPUs (AMD EPYC)."]}